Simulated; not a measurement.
{"formula": "Gd2Si2O7", "space_group": "C2/m", "property": "electric field gradients and quadrupole couplings", "method": {"name": "r²SCAN", "program": "dft", "known_error": "In our tests on 74 crystals, none a known magnet or with a U, 83 quadrupole couplings lay typically 10% from the measured ones, but small ones can be far off, and in four salts with nearly degenerate d orbitals Fe's Mössbauer splittings were mostly 1.6 to 3 times too large."}, "notes": ["The gradients are for atoms at rest. Vzz is the tensor's principal value of largest size. A coupling is the size of eQVzz/h, for the isotope's tabulated quadrupole moment Q (Stone, IAEA, INDC(NDS)-0833, 2021). A site's number counts its element's sites in the structure's order.", "Spin–orbit coupling is left out, which can move the gradients at and beside Gd. In our tests it moved some heavy elements' by next to nothing, and Bi's in Bi₂Se₃ by over half.", "The gradient at Gd is less sure than the known error says: in our tests on three metals, Gd's was 0.4 to 1.6 times the measured one.", "The gradients are those of the magnetic state, whose order, uneven filling of the orbitals or slight distortion can give a site a gradient or an asymmetry that the structure's symmetry forbids. Where it makes a site's atoms differ, the largest is given. An NQR line leaves out the hyperfine field of that order, which would split it.", "The remaining notes are on the crystal's structure and ground state.", "The gap in r²SCAN is typically 20 to 30% too narrow, by our tests.", "r²SCAN can choose the wrong magnetic order, or give one to a crystal that really has none."], "caution": "The crystal's structure or ground state is in some doubt; see the notes after the results.", "structure": {"cell": {"a": 6.979, "b": 9.116, "c": 4.748, "beta": 101.49}, "sites": [["Gd", "4g", 0, 0.3054, 0], ["Si", "4i", 0.2164, 0, 0.4146], ["O", "2c", 0, 0, 0.5], ["O", "4i", 0.3763, 0, 0.7136], ["O", "8j", 0.2358, 0.1469, 0.2257]], "relaxed_in": "r²SCAN", "starting_structure": "a calculated one from the Alexandria database"}, "values": {"sites": {"Gd": {"Vzz_1e21_V_per_m2": 19.7, "asymmetry": 0.58, "isotope": "155Gd", "quadrupole_coupling_size_MHz": 605, "highest_NQR_line_MHz": 319}, "Si": {"Vzz_1e21_V_per_m2": 2.12, "asymmetry": 0.3}, "O1": {"Vzz_1e21_V_per_m2": 9.34, "asymmetry": 0.13, "Vzz_axis": "towards a neighbouring Si", "isotope": "17O", "quadrupole_coupling_size_MHz": 5.78, "highest_NQR_line_MHz": 1.73}, "O2": {"Vzz_1e21_V_per_m2": 5.34, "asymmetry": 0.62, "Vzz_axis": "towards a neighbouring Si", "isotope": "17O", "quadrupole_coupling_size_MHz": 3.31, "highest_NQR_line_MHz": 0.932}, "O3": {"Vzz_1e21_V_per_m2": 4.86, "asymmetry": 0.22, "Vzz_axis": "towards a neighbouring Si", "isotope": "17O", "quadrupole_coupling_size_MHz": 3.01, "highest_NQR_line_MHz": 0.894}}}, "ground_state": {"method": "r²SCAN", "program": "dft", "energy_above_hull_meV_per_atom": 9, "magnetic_order": "antiferromagnetic"}, "notes_on_the_results": {"notes": ["By Löwdin's projections, O1's p orbital along the axis of Vzz holds 1.59 electrons, and the two across it 1.82 each on average; O2's p orbital along the axis of Vzz holds 1.62 electrons, and the two across it 1.75 each on average; O3's p orbital along the axis of Vzz holds 1.62 electrons, and the two across it 1.75 each on average. These counts move charge from anions to cations, so they compare only between sites with like neighbours, and to about 0.03 electron. In our tests such counts followed large changes of a gradient, but not always those of about 10%.", "The remaining notes are on the crystal's structure and ground state.", "The crystal lies 9 meV per atom above another structure of this formula, a measured one (COD 8103805) in space group P-1."]}, "run_times": {"this_property": ["r²SCAN single point with electric field gradients (11 atoms, 288 k-points, spin-polarised): 30 s on 16 vCPUs (AMD EPYC).", "r²SCAN single point (11 atoms, 288 k-points, spin-polarised): 33 s on 16 vCPUs (AMD EPYC).", "Together these used 17 vCPU-minutes."]}}